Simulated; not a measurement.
{"formula": "Rb2Bi2Ga2O7", "space_group": "P-3m1", "property": "relaxed structure and formation energy", "method": {"name": "r²SCAN", "program": "dft", "known_error": "On oxides and halides in our tests, it missed measured formation enthalpies by 0.07 eV per atom and volumes by 1% on average. Its competing phases and elements may have used any of our builds. Put on one zero, their energies agreed within 0.13 meV per atom in nine of ten, but about one magnetic run in fifty ended in another state."}, "notes": ["A learned potential took the relaxation's first steps, and DFT finished it. No distortion of lower symmetry was looked for, except any that an order of spins or orbitals brings, so the crystal may be unstable against one.", "The values with spin–orbit coupling rest on a further run, with no atom moved. All the others leave it out. In our tests on four compounds of Pb, formation energies lay 0.12 eV per atom below measured enthalpies on average without the coupling, and 0.03 below with it.", "The hull is built from a list of measured and predicted phases of these elements, in the same method. Most of those were relaxed by a learned potential and then loosely by DFT, which in a few left the potential's cell as it was.", "Without spin–orbit coupling, which lowers free atoms of Tl, Pb, Bi and Po, the cohesive energy is too high.", "A label such as O1 counts that element's sites, in the structure's order.", "Our list of phases has no other structure of this formula, so none was compared."], "structure": {"cell": {"a": 5.867, "c": 8.541}, "sites": [["Rb", "2d", "1/3", "2/3", 0.4126], ["Bi", "2d", "1/3", "2/3", 0.851], ["Ga", "2c", 0, 0, 0.212], ["O", "1a", 0, 0, 0], ["O", "6i", 0.1692, 0.8308, 0.7102]], "relaxed_in": "r²SCAN", "before_relaxation": {"source": "a calculated one, made by putting other elements into a structure from the Materials Project or the Crystallography Open Database and relaxing it with the learned potential PET-OMat", "space_group": "P-3m1", "cell": {"a": 5.962, "c": 8.778}, "sites": [["Rb", "2d", "1/3", "2/3", 0.4144], ["Bi", "2d", "1/3", "2/3", 0.8498], ["Ga", "2c", 0, 0, 0.2086], ["O", "1a", 0, 0, 0], ["O", "6i", 0.1682, 0.8318, 0.7116]]}}, "values": {"formation_energy_eV_per_atom": -1.734, "energy_above_hull_meV_per_atom": 1, "cohesive_energy_eV_per_atom": 4.17, "band_gap_eV": 3.72, "gap_is_direct": false, "least_direct_gap_eV": 3.8, "density_g_per_cm3": 5.48, "volume_Å3_per_atom": 19.58, "magnetic_order": "none", "formation_energy_with_spin_orbit_eV_per_atom": -1.681, "band_gap_with_spin_orbit_eV": 3.67, "least_direct_gap_with_spin_orbit_eV": 3.7, "dimensions_of_bonding": 3, "is_polar": false, "nearest_neighbours_Å": {"Ga–O": 1.81, "Bi–O": 2.06, "Rb–O": 3.04}, "neighbours": {"Rb": "9 O (3 at 3.04 and 6 at 3.12 Å)", "Bi": "3 O at 2.06 Å [BiO₃ trigonal pyramid]", "Ga": "4 O (1 at 1.81 and 3 at 1.84 Å) [GaO₄ tetrahedron]", "O1": "2 Ga at 1.81 Å (180° apart)", "O2": "1 Ga at 1.84 Å, 1 Bi at 2.06 Å (Ga–O–Bi 123°) and 3 Rb (1 at 3.04 and 2 at 3.12 Å)"}, "shortest_distances_of_other_pairs_Å": {"Bi–Ga": 3.43, "Ga–Ga": 3.62, "Rb–Rb": 3.7, "Rb–Bi": 3.74, "Rb–Ga": 3.8}, "lowest_mixture_of_other_formulas": [{"formula": "Rb2Bi4O7", "space_group": "C2/c", "share_of_atoms": 0.4, "formation_energy_eV_per_atom": -1.419, "structure_is_from": "the Materials Project"}, {"formula": "RbGaO2", "space_group": "Pbca", "share_of_atoms": 0.369, "formation_energy_eV_per_atom": -2.013, "structure_is_by_analogy": true}, {"formula": "Bi2Ga4O9", "space_group": "Pbam", "share_of_atoms": 0.231, "formation_energy_eV_per_atom": -1.841, "structure_is_from": "the Materials Project"}], "energy_above_that_mixture_meV_per_atom": 1}, "notes_on_the_results": {"notes": ["Through its 3 O, Bi shares corners with 3 Ga. Through its 4 O, Ga shares corners with 3 Bi and 1 Ga (Ga–O–Ga 180°). That count leaves out Rb.", "The formation energy is relative to bcc Rb, rhombohedral Bi, α-Ga and O₂ molecules.", "No moments survive from a start with parallel spins.", "The band gap is indirect, from Γ to K. The least direct gap lies at K.", "Without spin–orbit coupling, a wide gap in r²SCAN of an oxide of Bi is typically within about 10% of the measured edge of absorption."]}, "run_times": {"relaxation_and_ground_state": ["The learned potential PET-MAD, first guess at the structure, which DFT may not use (13 atoms): 13 s on 4 vCPUs (AMD EPYC).", "r²SCAN single point, 3 runs (13 atoms): from 12 s (36 k-points) to 20 s (240 k-points) on 4 vCPUs (Intel Xeon), summing to 45 s.", "r²SCAN relaxation (13 atoms, 36 k-points, 5 steps): 15 s on 4 vCPUs (Intel Xeon).", "r²SCAN single point with band energies, 2 runs (13 atoms, 36 k-points): 11 s (bands at 8 k-points) and 22 s (bands at 47 k-points) on 4 vCPUs (Intel Xeon).", "r²SCAN+SOC single point with band energies (13 atoms, 36 k-points, bands at 10 k-points): 8 s on 16 vCPUs (AMD EPYC).", "Together these used 9.2 vCPU-minutes."]}}